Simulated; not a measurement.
{"formula": "LaNiPdSnSb", "space_group": "P4/nmm", "property": "Bader charges", "method": {"name": "r²SCAN, with Bader's analysis of the density", "program": "our DFT code", "known_error": "In our tests on over 100 crystals, our DFT code's and VASP's mean charges of an element differed by 0.01 e in the median, and by about 0.3 e at most, in perchlorates, where our DFT code's match a calculation with all the electrons."}, "notes": ["A Bader charge is not an oxidation state: in a salt it's usually smaller, and in an alloy it also counts how the atoms share the space.", "Our own script averages the atoms' charges, and gives any maximum of the density on a bond between two like atoms of a non-metal or metalloid to those atoms.", "Electrons between the atoms, as in an electride, count as an atom's unless the density has a maximum there.", "The values leave out spin–orbit coupling."], "values": {"mean_charges_e": {"La": 1.55, "Ni": -0.62, "Pd": -0.58, "Sn": -0.09, "Sb": -0.27}, "mean_basin_volumes_Å3": {"La": 22.5, "Ni": 16.5, "Pd": 20.1, "Sn": 22.7, "Sb": 24.3}}, "structure": {"origin_choice": 2, "cell": {"a": 4.509, "c": 10.445}, "sites": [["La", "2c", 0.25, 0.25, 0.2478], ["Ni", "2c", 0.25, 0.25, 0.6202], ["Pd", "2a", 0.75, 0.25, 0], ["Sn", "2b", 0.75, 0.25, 0.5], ["Sb", "2c", 0.25, 0.25, 0.8579]], "relaxed_in": "r²SCAN", "starting_structure": "a calculated one from the Open Quantum Materials Database"}, "ground_state": {"method": "r²SCAN", "program": "our DFT code", "energy_above_hull_meV_per_atom": 9, "magnetic_order": "none"}, "run_times": {"this_property": ["Our DFT code, r²SCAN single point with Bader charges (10 atoms, 432 k-points): 35 s on 4 vCPUs (AMD EPYC)."]}}